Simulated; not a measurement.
{"formula": "Ga2Se3", "space_group": "Cc", "property": "surface energy and band edges", "of": {"face": "(0 2 1)", "terminations": ["half a plane of Se, with Se at 0.64 Å and Se at 1.45 Å beneath it as cut", "half a plane of Se, with Ga at 0.56 Å, Se at 0.68 Å, Ga at 1.27 Å and Se at 1.37 Å beneath it as cut"]}, "method": {"name": "r²SCAN on a slab", "program": "our DFT code"}, "notes": ["The cut leaves half of one plane on each side, and a face that ends in a whole plane can have very different values.", "The cut breaks 6.0 Ga–Se (2.45 to 2.47 Å) bonds per nm², for the two new faces together.", "The slab's two sides differ, so its energy and stress are their means, and any pair of numbers is in the order of the terminations.", "The slab is bare and stoichiometric. A learned potential (PET-OMat) chose its cut.", "The remaining notes are on the crystal's structure and ground state.", "The gap in r²SCAN is typically 20 to 30% too narrow, by our tests."], "caution": "Some of these results are doubtful; see the notes after them.", "structure": {"cell": {"a": 6.727, "b": 11.827, "c": 6.695, "beta": 108.64}, "sites": [["Ga", "4a", 0, 0.0852, 0], ["Ga", "4a", 0.0321, 0.2512, 0.5035], ["Se", "4a", 0.1341, 0.4146, 0.3634], ["Se", "4a", 0.145, 0.2566, 0.8899], ["Se", "4a", 0.1619, 0.0781, 0.3851]], "relaxed_in": "r²SCAN", "starting_structure": "a measured one from the Crystallography Open Database", "slab": {"atoms": 100, "thickness_A": 21.6, "surface_cell": {"a": 8.76, "b": 13.45, "gamma": 98.0}}}, "values": {"mean_surface_energy_J_per_m2": null, "ionisation_energy_eV": null, "electron_affinity_eV": null}, "ground_state": {"method": "r²SCAN", "program": "our DFT code", "energy_above_hull_meV_per_atom": 0, "magnetic_order": "none"}, "notes_on_the_results": {"notes": ["As cut, the slab has an electric field inside, from a polar cut or from charge that passes between its sides, and it wasn't relaxed. Another termination of this face needn't have one. Such a field tilts a slab's levels, and makes its energy depend on its thickness. So its figures are unreliable, and none is given as a value.", "The remaining notes are on the crystal's structure and ground state.", "Only estimates put some other structures of this formula higher, so one may still be lower. They rest partly on a stored DFT result in VASP's r²SCAN, shifted by a fit to the scale of our DFT code's r²SCAN, and partly on a structure that a learned potential relaxed, and DFT didn't."], "on_the_method": {"known_error": "None applies, since it gives no value."}}, "run_times": {"this_property": ["The learned potential PET-OMat, screening and relaxations of candidate slabs, 4 runs (at most 128 atoms): from 1.7 min (1 face) to 8.8 min (14 faces) on 16 vCPUs, summing to 15 min.", "Our DFT code, r²SCAN relaxation in a fixed cell, 7 runs (cell with vacuum): from 57 s (30 atoms, 9 k-points, 4 steps) to 10 min (30 atoms, 36 k-points, 4 steps) on 16 vCPUs, summing to 28 min.", "Our DFT code, r²SCAN single point, 8 runs: from 7 s (10 atoms, 54 k-points) to 51 s (30 atoms, 9 k-points, cell with vacuum) on 4 vCPUs (AMD EPYC), summing to 3.0 min.", "Our DFT code, r²SCAN single point, 19 runs: from 11 s (20 atoms, 36 k-points) to 11 min (50 atoms, 63 k-points, cell with vacuum) on 16 vCPUs, summing to 70 min.", "Our DFT code, r²SCAN single point (100 atoms, 35 k-points, cell with vacuum): 29 min on 32 vCPUs (AMD EPYC).", "Our DFT code, r²SCAN single point with band energies, 3 runs (40 atoms, bands at 20 k-points, cell with vacuum): from 94 s (9 k-points) to 25 min (72 k-points) on 16 vCPUs, summing to 29 min.", "Our DFT code, r²SCAN single point with band energies, 2 runs (10 atoms, bands at 1 k-point): 6 s (3×3×3 k-mesh) and 7 s (36 k-points) on 4 vCPUs (AMD EPYC).", "Our DFT code, HSE06 single point with band energies (10 atoms, 36 k-points, bands at 1 k-point): 79 s on 16 vCPUs (Intel Xeon).", "Our DFT code, HSE06 single point, 3 runs (30 atoms, cell with vacuum): from 5.1 min (4 k-points) to 12 min (9 k-points) on 16 vCPUs (AMD EPYC), summing to 24 min.", "Together these used 60 vCPU-hours.", "These runs were for 7 cuts of its faces together."]}}